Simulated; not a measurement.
{"series": "Defects on Al's site in AlAs, at a charge of +2, as scatterers of heat", "what_changes": "the guest", "about": "These values are gathered from the members' own records, and the series may have further members that aren't given here. A pair of members is compared in the methods that have both. The methods disagree on it if two put it in opposite orders, each by more than any stated margin, and it's otherwise too close to tell if one is within that margin. Signs are counted likewise. A percentage is null where the mean size is within the margin. Agreement between methods doesn't show that they're right.", "quantities": [{"quantity": "the thermal resistivity that 1e20 defects per cm³ add at 300 K, in m K/kW", "methods_and_checks": ["Each value is from VASP's force constants in that method, our T-matrix for one defect, and phono3py's Boltzmann equation, with our own sum over the three lowest branches. HSE06 and PBEsol take part of their force constants from r²SCAN, so the three aren't independent. Scattering by free carriers is left out, and for dopants that give them the measured added resistivity is typically four times r²SCAN's. For other impurities r²SCAN's is typically off by a factor of 1.6, either way. Both missed our pass mark of 1.5. Defects nearly always lower the conductivity, so the tally of signs says little here."], "members": [{"member": "P", "r²SCAN": 6.97, "HSE06": 6.82, "PBEsol": 7.32}, {"member": "Sb", "r²SCAN": 18.6, "HSE06": 17.8, "PBEsol": 19.5}, {"member": "Ta", "r²SCAN": 29.1, "HSE06": 30.4, "PBEsol": 33.3}], "agreement": {"all methods": {"on_each_member's_sign": {"agree": 3, "disagree": 0}, "on_each_pair's_order": {"agree": 3, "disagree": 0}}, "HSE06 against r²SCAN": {"on_each_member's_sign": {"agree": 3, "disagree": 0}, "on_each_pair's_order": {"agree": 3, "disagree": 0}, "mean_difference": 0.117, "mean_absolute_difference_as_percent_of_the_mean_size": 4.1, "mean_absolute_difference_in_changes_between_members_as_percent_of_their_mean_size": 9.5}, "PBEsol against r²SCAN": {"on_each_member's_sign": {"agree": 3, "disagree": 0}, "on_each_pair's_order": {"agree": 3, "disagree": 0}, "mean_difference": 1.82, "mean_absolute_difference_as_percent_of_the_mean_size": 10.0, "mean_absolute_difference_in_changes_between_members_as_percent_of_their_mean_size": 17.4}}}, {"quantity": "the fall in the conductivity, as a mean over directions, at 300 K with 1e20 defects per cm³, in per cent", "methods_and_checks": ["Each value is from VASP's force constants in that method, our T-matrix for one defect, and phono3py's Boltzmann equation, with our own sum over the three lowest branches. HSE06 and PBEsol take part of their force constants from r²SCAN, so the three aren't independent. Scattering by free carriers is left out, and for dopants that give them the measured added resistivity is typically four times r²SCAN's. For other impurities r²SCAN's is typically off by a factor of 1.6, either way. Both missed our pass mark of 1.5. Defects nearly always lower the conductivity, so the tally of signs says little here."], "members": [{"member": "P", "r²SCAN": 41.1, "HSE06": 40.4, "PBEsol": 34.1}, {"member": "Sb", "r²SCAN": 65.0, "HSE06": 64.0, "PBEsol": 57.9}, {"member": "Ta", "r²SCAN": 74.4, "HSE06": 75.2, "PBEsol": 70.2}], "agreement": {"margin": 1.0, "all methods": {"on_each_member's_sign": {"agree": 3, "disagree": 0}, "on_each_pair's_order": {"agree": 3, "disagree": 0}}, "HSE06 against r²SCAN": {"on_each_member's_sign": {"agree": 3, "disagree": 0}, "on_each_pair's_order": {"agree": 3, "disagree": 0}, "mean_difference": -0.3, "mean_absolute_difference_as_percent_of_the_mean_size": 1.4, "mean_absolute_difference_in_changes_between_members_as_percent_of_their_mean_size": 5.4}, "PBEsol against r²SCAN": {"on_each_member's_sign": {"agree": 3, "disagree": 0}, "on_each_pair's_order": {"agree": 3, "disagree": 0}, "mean_difference": -6.1, "mean_absolute_difference_as_percent_of_the_mean_size": 10.1, "mean_absolute_difference_in_changes_between_members_as_percent_of_their_mean_size": 8.7}}}, {"quantity": "the guest's mean stiffness against being moved alone, as a change in per cent from that of the atom that it replaces", "methods_and_checks": ["Each value is from VASP's force constants in that method, our T-matrix for one defect, and phono3py's Boltzmann equation, with our own sum over the three lowest branches. HSE06 and PBEsol take part of their force constants from r²SCAN, so the three aren't independent. Scattering by free carriers is left out, and for dopants that give them the measured added resistivity is typically four times r²SCAN's. For other impurities r²SCAN's is typically off by a factor of 1.6, either way. Both missed our pass mark of 1.5."], "members": [{"member": "P", "r²SCAN": 13.0, "HSE06": 23.0, "PBEsol": 15.0}, {"member": "Sb", "r²SCAN": 15.0, "HSE06": 21.0, "PBEsol": 13.0}, {"member": "Ta", "r²SCAN": 75.0, "HSE06": 74.0, "PBEsol": 78.0}], "agreement": {"margin": 2.0, "all methods": {"on_each_member's_sign": {"agree": 3, "disagree": 0}, "on_each_pair's_order": {"agree": 2, "disagree": 0, "too_close_to_tell": 1}}, "HSE06 against r²SCAN": {"on_each_member's_sign": {"agree": 3, "disagree": 0}, "on_each_pair's_order": {"agree": 2, "disagree": 0, "too_close_to_tell": 1}, "mean_difference": 5.0, "mean_absolute_difference_as_percent_of_the_mean_size": 16.5, "mean_absolute_difference_in_changes_between_members_as_percent_of_their_mean_size": 17.7}, "PBEsol against r²SCAN": {"on_each_member's_sign": {"agree": 3, "disagree": 0}, "on_each_pair's_order": {"agree": 2, "disagree": 0, "too_close_to_tell": 1}, "mean_difference": 1.0, "mean_absolute_difference_as_percent_of_the_mean_size": 6.8, "mean_absolute_difference_in_changes_between_members_as_percent_of_their_mean_size": 8.1}}}]}